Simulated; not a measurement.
{"formula": "InSiSe3", "space_group": "C2/m", "property": "point defect", "of": {"defect": "O on Se's site", "site": ["Se", "4i", 0.4239, 0, 0.7574]}, "method": {"name": "r²SCAN+rVV10 supercell at one k-point, searched from several starting structures in PBEsol, corrected for its size, and set against HSE06's band edges", "program": "VASP 6.6.1, with our DFT code for the band edges and the permittivity, and pydefect 0.10.1 for the correction"}, "notes": ["Charges from +2 to −2 were calculated, in a supercell of 50 atoms whose images lie 10.4 Å apart. There, at one mean-value k-point, away from Γ, VASP relaxed 18 defect structures with PBEsol, and then, with r²SCAN+rVV10, the best at each charge that the defect held. A relaxation stops, often at its first step in the second functional, once it is predicted to gain under 4 meV more in the first or 8 meV in the second, and that gain is counted. One that runs out of steps may have up to 50 meV left. The size correction (after Kumagai and Oba) uses a static permittivity of 8.6 to 19.3 by axis. Of three sites it is on the one that is lowest at a charge of 0, by 0.02 and 0.04 eV in PBEsol. Its other charges were started only there, and on another site its levels may differ.", "An electron that might trap itself beside it wasn't sought. Only the nearest neighbours are listed, so longer bonds may be left out."], "caution": "Some of these results are doubtful; see the notes after them.", "values": {"host_band_gap_eV": 1.25, "stable_charges": [0], "transition_levels": [], "formation_energy_with_fermi_level_at_valence_band_top_eV": {"+2": 1.6, "0": 1.53}, "formation_energy_with_fermi_level_in_mid_gap_eV": 1.53, "growth_for_these_energies": {"favours_the_defect": "most", "chemical_potentials_from_elements_at_0_K_eV": {"O": -4.56, "Se": -0.73}, "in_equilibrium_with": ["the phases into which the crystal would decompose, in its place", "solid SiSe₂ (structure by analogy)", "solid SiO₂ from the Materials Project"]}}, "structure": {"cell": {"a": 13.063, "b": 3.724, "c": 10.424, "beta": 91.78}, "sites": [["In", "4i", 0.0912, 0, 0.4362], ["Si", "4i", 0.403, 0, 0.2054], ["Se", "4i", 0.1432, 0, 0.9197], ["Se", "4i", 0.3118, 0, 0.3888], ["Se", "4i", 0.4239, 0, 0.7574]], "relaxed_in": "r²SCAN+rVV10", "starting_structure": "a calculated one from the Alexandria database"}, "ground_state": {"method": "r²SCAN+rVV10", "program": "our DFT code", "energy_above_hull_meV_per_atom": 112, "magnetic_order": "none"}, "notes_on_the_results": {"notes": ["Aligned by the mean electrostatic potential, HSE06's valence-band top lies 0.16 eV below r²SCAN+rVV10's, and its conduction-band bottom 0.20 eV above r²SCAN+rVV10's, whose gap is 0.90 eV with the supercell's settings. Unless it is said below, a deep level stays put while those edges move, so its depth changes by that edge's shift.", "The defect is neutral at every Fermi level, with no level in the gap. No positive state was found to be stable in the gap (though the crossing (+2/0) lies only 0.04 eV inside the valence band).", "At a charge of 0, it has 1 Si at 1.63 Å and 2 In at 2.34 Å, where Se had 1 Si at 2.28 Å and 2 In at 2.75 Å, and lies 0.8 Å off the site.", "At a charge of +2 it or the atoms near it can rearrange, but the best such structure that was found misses being stable by 0.07 eV where it comes nearest: it has 1 Si at 1.63 Å and 2 In at 2.32 Å, where Se had 1 Si at 2.28 Å and 2 In at 2.75 Å, and lies 0.7 Å off the site.", "These energies put the crystal 59 meV per atom above its competing phases of other formulas, so it is taken as level with them, which narrows the chemical potentials' range or fixes them.", "O₂ is taken as no richer than at 1000 K and 1 bar, and all else is at 0 K. No growth is in equilibrium with so unstable a crystal. Its own atoms' chemical potentials are on average 0.06 eV higher than those that are used, and one element's may be many times that, which would shift the formation energies, but not the levels.", "The remaining notes are on the crystal's structure and ground state.", "The crystal lies 112 meV per atom above another structure of this formula, one built by analogy with a form of InSiTe₃, in space group P-31m.", "At its size, the gap in r²SCAN+rVV10 is typically 20 to 40% too narrow, by our tests, and can be under half the real one."], "on_the_method": {"known_error": "This sort of defect wasn't checked systematically, but donors' levels deeper than 0.1 eV were 0.4 eV from measured ones on average, and anion vacancies' 0.6 eV; formation energies were 0.5 eV off for Schottky and Frenkel pairs, nearly all in halides, and a like calculation of neutral oxygen vacancies was 0.8 eV off."}}, "run_times": {"this_property": ["Our DFT code, r²SCAN single point, 2 runs (10 atoms): 14 s (40 k-points) and 23 s (160 k-points) on 4 vCPUs (AMD EPYC).", "Our DFT code, r²SCAN single point with band energies (10 atoms, 40 k-points, bands at 100 k-points): 13 s on 16 vCPUs (AMD EPYC).", "Our DFT code, r²SCAN single point with band energies, 2 runs (10 atoms, 40 k-points): 21 s (bands at 54 k-points) and 25 s (bands at 50 k-points) on 4 vCPUs (AMD EPYC).", "Our DFT code, HSE06 single point with band energies (10 atoms, 80 k-points, bands at 4 k-points): 3.2 min on 16 vCPUs (AMD EPYC).", "Our DFT code, r²SCAN single point with band energies (10 atoms, 96 k-points, bands at 4 k-points): 28 s on 4 vCPUs (Intel Xeon).", "Our DFT code, r²SCAN DFPT Γ-point phonons, permittivity and Born charges with their ground state (10 atoms, 96 k-points, further k-points of its own for the field's response): 44 s on 16 vCPUs (AMD EPYC).", "pydefect, finite-size charge corrections, 22 runs: 2 to 4 s each on 4 vCPUs (AMD EPYC), summing to 54 s.", "Its runs, timed or not, include those on the perfect crystal, and any on an element, but not those behind its hull of competing phases."]}}